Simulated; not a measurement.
{"formula": "BaCu2SnSe4", "space_group": "Ama2", "property": "electronic permittivity and Born charges", "method": {"name": "HSE06 perturbation theory, with the ions held, on the structure from r²SCAN+rVV10", "program": "dft", "known_error": "In our tests of HSE06 on 19 crystals without moments, the electronic permittivity was typically 2% from the measured one, and at worst 35% too low."}, "notes": ["Those differ slightly, which adds to the error of any difference between the runs, and can by itself fail a check.", "The structure's stability wasn't tested in HSE06.", "The values leave out spin–orbit coupling.", "The remaining notes are on the crystal's structure and ground state.", "r²SCAN+rVV10 puts Cu's and Ag's filled d levels too high, so such a compound's gap is typically 0.6 to 1.1 eV too narrow, and can close."], "caution": "Some of these results are doubtful; see the notes after them.", "values": {"electronic_permittivity": null, "refractive_index": null, "principal_refractive_indices": null, "birefringence": null, "reflectance_below_the_gap": null, "electronic_polarisability_Å3_per_formula_unit": null, "electronic_permittivity_tensor": null, "born_charges_e": null}, "structure": {"cell": {"a": 11.031, "b": 11.232, "c": 6.745}, "sites": [["Ba", "4a", 0, 0, 0], ["Cu", "8c", 0.1297, 0.2201, 0.404], ["Sn", "4b", 0.25, 0.3514, 0.9044], ["Se", "4b", 0.25, 0.062, 0.253], ["Se", "4b", 0.25, 0.3901, 0.2763], ["Se", "8c", 0.0693, 0.2443, 0.7461]], "relaxed_in": "r²SCAN+rVV10", "starting_structure": "a measured one from the Crystallography Open Database"}, "ground_state": {"method": "r²SCAN+rVV10", "program": "dft", "energy_above_hull_meV_per_atom": 4, "magnetic_order": "none"}, "notes_on_the_results": {"notes": ["The numbers that follow are only as calculated, and are too unsure to count as results. The response to a field didn't converge with the k-points of our usual mesh, and no finer one was run.", "Electronic permittivity ε∞, with the ions held: 7.05 along a, 6.51 along b and 7.34 along c, with a mean of 6.97. Well below the gap and above the vibrations, the mean gives a refractive index of 2.639, and the birefringence is 0.159.", "Born charges in e, as means over directions: Ba +2.81 (principal values +2.37, +2.62 and +3.45), Cu +0.89 (principal values +0.61, +0.92 and +1.16), Sn +2.88 (principal values +2.61, +2.64 and +3.41), Se1 −1.82 (principal values −2.07, −1.71 and −1.68), Se2 −1.97 (principal values −2.20, −2.09 and −1.63), Se3 −1.85 (principal values −2.35, −1.75 and −1.43).", "Where the gap without exact exchange is narrow or closed, as it is here, HSE06's electronic permittivity can be far off."]}, "run_times": {"this_property": ["HSE06 single point (16 atoms, 24 k-points): 44 s on 16 vCPUs (AMD EPYC).", "HSE06 DFPT permittivity and Born charges with their ground state (16 atoms, 24 k-points): 37 min on 32 vCPUs (AMD EPYC).", "r²SCAN DFPT permittivity and Born charges with their ground state (16 atoms, 24 k-points): 4.1 min on 16 vCPUs (AMD EPYC).", "r²SCAN DFPT permittivity and Born charges with their ground state (16 atoms, 75 k-points, 144-point k-mesh for the density and further k-points of its own for the field's response): 19 min on 4 vCPUs (Intel Xeon 6975P-C).", "Together these used 22 vCPU-hours."]}}